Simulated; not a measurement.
{"material": "amorphous SiO₂/largely crystalline HfO₂ with an oxide layer of Ge", "family": "dipole layers between amorphous silica and largely crystalline hafnia", "design": {"dopant": "Ge", "codopant": null, "share": 50}, "added_cations_1e14_per_cm2": {"Ge": 7.26}, "method": "Learned potentials made this structure. NEP89 quenched the two films, and PET-MAD relaxed them, and then, with every mass set to 25 u, melted the middle of the stack at 5000 K, held it at 3200 K for 4.5 ps, cooled it to 1400 K in 9 ps and then to 100 K, and relaxed it. r²SCAN at 500 eV (PAW, Γ point, dipole correction) then relaxed it for up to 12 steps, towards 0.12 eV/Å. Atoms tagged 0 stayed where the potentials put them, and those tagged 2 moved as one body. The undoped stacks' and crystalline oxides' values were calculated beforehand in the DFT code, with the same PAW files. A threshold shift is the vacuum step of a blank, which is the same stack with a layer of HfO₂, less this stack's.", "check_against_measurements": "This method missed its check: for six elements, differences between mean shifts were 0.32 V off, where 0.25 was allowed and predicting no change gives 0.44. That supports a large change's direction, and not its size. The other quantities are unchecked. No measured shift was compared for Ge.", "limits": "There is no silicon channel, gate metal or fixed charge, and the layer was put at the interface by hand. The potentials have no explicit long-range electrostatics. PET-MAD's energies favour large dipoles more than r²SCAN's do, so it probably exaggerates differences between layers. The slab's free faces can set its gap. The melt's height is fixed by an assumed volume for each oxide, which the added thickness mostly repeats.", "note": "This is one small glass. Its step scatters from glass to glass by 0.6 to 1.2 V, depending on the layer, so only the mean of many is a prediction. A state's shares are as the DFT code divides it among the atoms, and another division would give other shares.", "zero_of_the_shifts": "The blank only adds HfO₂ to HfO₂, which should shift nothing, yet its vacuum step lies 0.26 ± 0.05 V from that of the stack with no layer, for an unknown cause. So the zero of these shifts is unsure by about that much, and those from the blank were mostly more negative than the measured ones.", "threshold_shift_of_all_cells_V": {"mean": 0.011, "standard_error": 0.078, "cells": 122, "mean_from_the_stack_with_no_layer": 0.277}, "r2SCAN": {"vacuum_step_hafnia_less_silica_eV": -1.56, "slab_gap_eV": 4.085, "highest_filled_state_shares": {"O": 0.95, "Si": 0.0, "Hf": 0.04, "Ge": 0.0}, "lowest_empty_state_shares": {"O": 0.6, "Si": 0.02, "Hf": 0.13, "Ge": 0.25}, "threshold_shift_V": 0.534, "largest_force_left_eV_per_angstrom": 0.083, "dopants": {"Ge": {"effective_coordination_number": 3.99, "oxygen_bond_angstrom": 1.759, "share_of_its_oxygens_on_Si": 0.18, "share_of_its_oxygens_on_Hf": 0.75}}, "Si_O_Si_bridges": 44, "oxygens_on_one_Si": 8, "O_O_bonds": 0}, "structure_from_the_learned_potentials": {"cell_angstrom": [10.5, 10.5, 29.0], "elements": "O Si O Si O O O O O O Si O Si O O O O Si O Si O O O Si O O Si O O O O Si Si Si O O Si O Si O O O O O O O Si Si Si O Si O Si Si O Si O O O O Si O Si Si O O O O O O Si O O Hf O O O O O O O Hf O O Hf O O Hf Hf Hf Hf O O O O O Hf O O O O O Hf O Hf Hf Hf O Hf O Hf Hf O O O Hf O Hf Hf O O O O Hf O O O O O O Hf O O Hf O O Hf O O Hf Hf O O O O Ge O Ge Ge Ge O O O Ge O Ge O O O Ge O Ge O O O O O O", "tags": "100011000101101101011011100110011111000111001110001001111000010000000100112112122211122211122211212112212121122112112112212212222112221121122211111111111111111111111111", "positions_angstrom": [[0.999, 3.581, 9.898], [8.499, 0.38, 6.403], [6.005, 5.307, 7.996], [9.253, 5.872, 6.938], [7.118, 1.936, 12.007], [6.943, 3.655, 9.899], [2.183, 1.842, 8.184], [8.112, 10.235, 7.847], [0.698, 2.908, 6.264], [6.347, 8.921, 9.163], [9.8, 2.844, 7.111], [9.16, 3.16, 11.042], [1.001, 2.077, 9.27], [5.594, 0.103, 7.377], [2.671, 5.395, 11.385], [9.089, 0.391, 11.266], [1.512, 9.627, 7.853], [6.539, 8.295, 10.628], [10.091, 1.973, 8.447], [9.099, 6.927, 9.84], [4.484, 4.298, 9.839], [7.318, 10.379, 5.391], [6.809, 0.881, 9.794], [3.74, 4.151, 11.27], [6.957, 9.543, 11.662], [7.854, 5.862, 6.106], [1.434, 7.113, 6.089], [0.717, 9.63, 12.191], [2.837, 8.39, 9.813], [1.994, 0.681, 5.824], [9.397, 4.352, 7.477], [10.39, 8.233, 12.16], [0.119, 0.552, 11.721], [10.381, 4.202, 10.888], [9.2, 8.394, 13.243], [5.109, 7.728, 11.04], [5.011, 2.874, 6.188], [5.503, 6.865, 5.888], [4.252, 7.87, 5.896], [7.611, 7.091, 10.495], [0.735, 6.922, 12.573], [1.032, 1.004, 10.466], [9.069, 6.907, 8.202], [4.816, 9.271, 5.18], [9.941, 8.098, 10.582], [4.661, 4.392, 12.668], [7.584, 3.367, 11.353], [2.5, 8.381, 8.244], [2.096, 2.129, 6.58], [8.59, 2.023, 6.381], [3.722, 8.572, 11.178], [5.71, 4.23, 5.607], [5.738, 3.947, 8.872], [2.281, 6.435, 12.598], [7.377, 4.603, 12.365], [7.49, 0.546, 11.242], [0.45, 4.348, 12.407], [1.685, 7.072, 7.709], [0.053, 6.23, 5.97], [9.991, 10.393, 6.097], [1.025, 9.971, 6.323], [9.792, 5.562, 10.32], [6.66, 10.376, 8.559], [6.28, 5.552, 6.395], [3.852, 8.416, 7.363], [5.303, 1.534, 5.306], [3.381, 3.003, 6.154], [5.571, 2.79, 7.733], [1.128, 8.597, 5.494], [7.85, 8.306, 16.404], [5.718, 0.02, 5.754], [2.946, 6.941, 5.403], [10.298, 2.492, 19.316], [6.441, 1.228, 19.711], [6.395, 9.191, 22.0], [8.527, 5.803, 14.614], [0.912, 5.365, 20.158], [6.392, 3.944, 22.001], [6.459, 10.041, 18.268], [8.145, 3.618, 23.812], [8.145, 8.869, 23.813], [4.643, 5.058, 22.295], [5.148, 7.59, 18.865], [2.549, 3.295, 18.86], [2.007, 3.317, 16.852], [9.894, 9.192, 21.997], [1.151, 1.176, 23.76], [8.143, 10.307, 22.287], [2.956, 10.289, 16.05], [3.543, 1.148, 12.728], [9.82, 5.179, 15.975], [9.897, 1.217, 21.806], [4.645, 1.176, 23.759], [2.891, 3.945, 22.002], [8.213, 5.191, 20.113], [7.279, 10.497, 14.544], [4.645, 10.306, 22.288], [7.62, 2.542, 19.0], [1.142, 3.616, 23.82], [0.676, 7.802, 18.646], [4.731, 2.104, 19.328], [6.394, 6.468, 21.81], [2.893, 7.722, 23.391], [9.348, 10.139, 17.992], [2.893, 2.469, 23.387], [9.838, 6.742, 19.619], [9.894, 2.471, 23.388], [4.718, 10.269, 20.229], [7.687, 8.559, 14.438], [1.14, 8.869, 23.814], [1.144, 5.056, 22.294], [9.929, 0.668, 19.646], [0.316, 4.06, 17.458], [2.896, 1.222, 21.799], [8.104, 0.047, 20.269], [2.991, 1.213, 19.371], [4.64, 3.616, 23.815], [6.374, 6.105, 19.465], [2.788, 5.133, 19.531], [9.897, 3.941, 22.001], [8.137, 1.179, 23.757], [2.191, 1.372, 17.186], [1.15, 6.428, 23.763], [1.143, 10.308, 22.286], [0.507, 3.621, 15.126], [2.898, 6.472, 21.807], [2.892, 9.196, 22.005], [9.894, 6.468, 21.81], [8.146, 6.428, 23.765], [2.442, 8.458, 16.329], [9.058, 3.839, 18.624], [6.392, 1.218, 21.801], [4.645, 8.866, 23.813], [6.395, 7.72, 23.392], [8.318, 3.775, 16.616], [3.657, 3.996, 15.924], [9.894, 7.724, 23.389], [5.102, 1.651, 13.778], [1.286, 0.124, 20.109], [6.392, 2.471, 23.385], [8.146, 5.058, 22.292], [4.644, 6.425, 23.769], [2.634, 2.925, 13.803], [3.489, 10.048, 18.17], [4.712, 5.19, 20.172], [0.906, 3.108, 13.517], [5.988, 4.61, 14.935], [8.005, 9.055, 17.965], [5.933, 0.942, 15.128], [6.556, 3.877, 16.487], [2.604, 5.981, 17.806], [6.256, 4.958, 17.847], [3.954, 10.123, 11.528], [7.02, 5.532, 13.786], [6.44, 7.176, 13.69], [4.908, 9.262, 18.786], [0.298, 1.581, 12.97], [3.253, 2.616, 11.349], [0.538, 6.674, 15.945], [3.762, 4.347, 14.214], [2.562, 0.282, 14.211], [1.55, 7.284, 17.196], [3.047, 7.837, 12.435], [9.294, 5.853, 17.934], [2.688, 5.741, 14.021], [6.1, 2.182, 16.398], [7.994, 7.788, 19.243], [4.9, 10.24, 15.857]]}, "structure_after_r2SCAN": {"cell_angstrom": [10.5, 10.5, 29.0], "elements": "O Si O Si O O O O O O Si O Si O O O O Si O Si O O O Si O O Si O O O O Si Si Si O O Si O Si O O O O O O O Si Si Si O Si O Si Si O Si O O O O Si O Si Si O O O O O O Si O O Hf O O O O O O O Hf O O Hf O O Hf Hf Hf Hf O O O O O Hf O O O O O Hf O Hf Hf Hf O Hf O Hf Hf O O O Hf O Hf Hf O O O O Hf O O O O O O Hf O O Hf O O Hf O O Hf Hf O O O O Ge O Ge Ge Ge O O O Ge O Ge O O O Ge O Ge O O O O O O", "tags": "100011000101101101011011100110011111000111001110001001111000010000000100112112122211122211122211212112212121122112112112212212222112221121122211111111111111111111111111", "positions_angstrom": [[0.998, 3.481, 9.971], [8.499, 0.38, 6.403], [6.005, 5.307, 7.996], [9.253, 5.872, 6.938], [7.148, 1.766, 12.046], [6.89, 3.547, 9.911], [2.183, 1.842, 8.184], [8.112, 10.235, 7.847], [0.698, 2.908, 6.264], [6.378, 8.884, 9.106], [9.8, 2.844, 7.111], [9.119, 2.994, 10.951], [0.999, 2.01, 9.274], [5.594, 0.103, 7.377], [2.619, 5.244, 11.423], [9.044, 0.193, 11.143], [1.512, 9.627, 7.853], [6.501, 8.19, 10.544], [10.091, 1.973, 8.447], [9.067, 6.828, 9.828], [4.479, 4.356, 9.807], [7.318, 10.379, 5.391], [6.748, 0.825, 9.829], [3.744, 4.062, 11.216], [6.897, 9.393, 11.634], [7.854, 5.862, 6.106], [1.434, 7.113, 6.089], [0.643, 9.496, 12.192], [2.767, 8.32, 9.819], [1.994, 0.681, 5.824], [9.397, 4.352, 7.477], [10.355, 8.076, 12.178], [0.055, 0.391, 11.64], [10.298, 4.09, 10.865], [9.116, 8.159, 13.208], [5.067, 7.598, 10.894], [5.011, 2.874, 6.188], [5.503, 6.865, 5.888], [4.252, 7.87, 5.896], [7.571, 6.985, 10.446], [0.758, 6.815, 12.612], [1.018, 0.876, 10.428], [9.069, 6.907, 8.202], [4.816, 9.271, 5.18], [9.941, 7.942, 10.597], [4.649, 4.269, 12.629], [7.561, 3.181, 11.328], [2.5, 8.381, 8.244], [2.096, 2.129, 6.58], [8.59, 2.023, 6.381], [3.703, 8.44, 11.144], [5.71, 4.23, 5.607], [5.738, 3.947, 8.872], [2.295, 6.312, 12.627], [7.393, 4.387, 12.372], [7.454, 0.388, 11.237], [0.264, 4.271, 12.414], [1.685, 7.072, 7.709], [0.053, 6.23, 5.97], [9.991, 10.393, 6.097], [1.025, 9.971, 6.323], [9.701, 5.422, 10.256], [6.66, 10.376, 8.559], [6.28, 5.552, 6.395], [3.852, 8.416, 7.363], [5.303, 1.534, 5.306], [3.381, 3.003, 6.154], [5.571, 2.79, 7.733], [1.128, 8.597, 5.494], [7.585, 7.895, 16.295], [5.718, 0.02, 5.754], [2.946, 6.941, 5.403], [10.142, 2.092, 19.079], [6.188, 0.832, 19.503], [6.122, 8.765, 21.788], [8.173, 5.649, 14.635], [0.634, 4.987, 19.95], [6.119, 3.518, 21.789], [6.194, 9.666, 18.062], [7.872, 3.192, 23.6], [7.872, 8.444, 23.601], [4.37, 4.633, 22.083], [4.911, 7.211, 18.659], [2.336, 2.998, 18.703], [1.762, 2.978, 16.732], [9.62, 8.767, 21.785], [0.878, 0.75, 23.548], [7.87, 9.881, 22.075], [2.692, 10.022, 15.847], [3.477, 1.046, 12.588], [9.564, 4.861, 15.836], [9.624, 0.792, 21.594], [4.372, 0.75, 23.547], [2.618, 3.52, 21.79], [7.967, 4.8, 19.924], [7.097, 10.118, 14.499], [4.372, 9.88, 22.076], [7.458, 2.115, 18.881], [0.869, 3.19, 23.608], [0.391, 7.467, 18.45], [4.464, 1.679, 19.137], [6.121, 6.043, 21.598], [2.62, 7.296, 23.18], [9.083, 9.782, 17.785], [2.62, 2.043, 23.175], [9.583, 6.384, 19.436], [9.621, 2.046, 23.176], [4.451, 9.842, 20.028], [7.534, 8.184, 14.341], [0.866, 8.443, 23.602], [0.871, 4.631, 22.082], [9.66, 0.298, 19.444], [0.085, 3.772, 17.325], [2.623, 0.796, 21.588], [7.831, -0.386, 20.059], [2.706, 0.839, 19.168], [4.366, 3.19, 23.604], [6.127, 5.742, 19.309], [2.533, 4.853, 19.349], [9.624, 3.515, 21.789], [7.864, 0.753, 23.545], [1.929, 1.032, 17.065], [0.877, 6.003, 23.552], [0.869, 9.883, 22.074], [0.354, 3.336, 15.021], [2.625, 6.046, 21.595], [2.619, 8.771, 21.793], [9.62, 6.042, 21.598], [7.872, 6.002, 23.553], [2.05, 8.22, 16.05], [8.861, 3.458, 18.471], [6.119, 0.793, 21.589], [4.372, 8.44, 23.601], [6.122, 7.294, 23.18], [8.101, 3.384, 16.455], [3.429, 3.612, 15.824], [9.621, 7.298, 23.177], [5.031, 1.434, 13.68], [1.006, -0.282, 19.902], [6.119, 2.045, 23.173], [7.873, 4.632, 22.08], [4.371, 6.0, 23.557], [2.539, 2.864, 13.514], [3.219, 9.66, 17.955], [4.456, 4.818, 19.979], [0.797, 2.956, 13.398], [5.726, 4.329, 14.869], [7.747, 8.689, 17.824], [5.752, 0.585, 15.018], [6.339, 3.496, 16.379], [2.381, 5.759, 17.646], [6.031, 4.564, 17.72], [3.953, 9.985, 11.49], [6.736, 5.285, 13.692], [6.192, 6.929, 13.525], [4.642, 8.881, 18.564], [0.136, 1.457, 12.86], [3.377, 2.493, 11.169], [0.284, 6.334, 15.772], [3.714, 4.16, 14.183], [2.411, 0.259, 14.072], [1.29, 7.006, 16.994], [3.083, 7.7, 12.426], [9.024, 5.493, 17.765], [2.727, 5.624, 14.045], [5.893, 1.807, 16.31], [7.741, 7.423, 19.106], [4.637, 9.925, 15.678]]}, "run_times": ["melt and quench of 2 cells with the learned potential PET-MAD, 64 runs (168 atoms): 2,081 to 5,471 s each on 4 vCPUs (AMD EPYC, Intel Xeon).", "r²SCAN relaxation, 127 runs (168 atoms): 105 to 749 s each on 16 vCPUs (AMD EPYC, Intel Xeon).", "HSE06 single point, 4 runs (168 atoms): 431 to 1,491 s each on 16 vCPUs (AMD EPYC, Intel Xeon)."]}